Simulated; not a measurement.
{"formula": "DyNiSb2", "space_group": "P4/nmm", "property": "plasma frequency and Fermi velocity", "method": {"name": "r²SCAN", "program": "Our DFT code and BoltzTraP2 26.3.1", "known_error": "In our tests on 28 metals, its plasma frequencies missed the measured ones by 13% in the median and were mostly too high, most of all in the magnets Fe and FeSn, at 1.7 and 2.6 times the measured."}, "notes": ["BoltzTraP2 interpolated the bands from 1903 irreducible k-points. The sums over the Fermi surface are at 300 K, without spin–orbit coupling. The plasma frequency is Drude's, unscreened. All electrons are taken to have one mean free path λ, which isn't calculated. Correlations that make electrons heavier are left out.", "The remaining notes are on the crystal's structure and ground state.", "Dy is calculated as trivalent, with its 4f electrons held in the core, so their moment and levels are left out. Its PAW file is pslibrary's, regenerated with an added f projector that was set by agreement with VASP.", "The ground state's values with spin–orbit coupling are our DFT code's without it, plus the changes that VASP finds in r²SCAN, since our DFT code can't add it with our PAW files that hold 4f electrons in the core."], "structure": {"origin_choice": 2, "cell": {"a": 4.331, "c": 9.403}, "sites": [["Dy", "2c", 0.25, 0.25, 0.2384], ["Ni", "2a", 0.75, 0.25, 0], ["Sb", "2b", 0.75, 0.25, 0.5], ["Sb", "2c", 0.25, 0.25, 0.8616]], "relaxed_in": "r²SCAN", "starting_structure": "a calculated one from the Materials Project"}, "values": {"plasma_frequency_eV": 4.12, "rms_fermi_velocity_1e5_m_per_s": 5.16, "resistivity_times_mean_free_path_1e-16_ohm_m2": 16.8, "lowest_plasma_frequency_eV": 2.6, "highest_plasma_frequency_eV": 4.7, "resistivity_times_mean_free_path_along_best_axis_1e-16_ohm_m2": 13.2, "resistivity_times_mean_free_path_along_worst_axis_1e-16_ohm_m2": 36.1}, "ground_state": {"method": "r²SCAN", "program": "our DFT code", "energy_above_hull_meV_per_atom": 62, "magnetic_order_without_4f_moments": "none"}, "notes_on_the_results": {"notes": ["The plasma frequency is 4.70 eV in the ab plane and 2.60 along c, with a root mean square of 4.12. On their own k-mesh, these sums have 0.54 states per eV and atom at the Fermi level.", "The resistivity times λ is 13.2 × 10⁻¹⁶ Ω m² in the ab plane and 36.1 along c, with a harmonic mean of 16.8."]}, "run_times": {"this_property": ["Our DFT code, r²SCAN single point with band energies, 2 runs (8 atoms, 294 k-points): 19 s (bands at 56 k-points) and 26 s (bands at 126 k-points) on 4 vCPUs (AMD EPYC).", "Our DFT code, r²SCAN single point with band energies, 8 runs (8 atoms, 294 k-points): from 11 s (bands at 288 k-points) to 23 s (bands at 951 k-points) on 16 vCPUs (AMD EPYC), summing to 2.1 min.", "BoltzTraP2, band interpolation and Boltzmann transport, 5 runs (8 atoms, 6 bands): from 5 s (56 irreducible k-points) to 28 s (1,903 irreducible k-points) on 4 vCPUs (AMD EPYC), summing to 53 s.", "Together these used 40 vCPU-minutes."]}}